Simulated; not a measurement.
{"formula": "Rb2La2PaSe6", "space_group": "C2/m", "property": "effective masses", "method": {"name": "r²SCAN+rVV10 without spin–orbit coupling or phonons, as the bare bands' conductivity masses, averaged over each edge's carriers at 300 K", "program": "The DFT code and BoltzTraP2 26.3.1"}, "notes": ["A carrier's mass is the harmonic mean over directions.", "The distance to the next band is the least at one k-point, among the states within 0.1 eV of the edge.", "A density-of-states mass is that of one band with both spins which would hold as many carriers.", "The moments are held in their order, which a real crystal may have lost at 300 K. Another order, even of nearly the same energy, can halve or double a heavy mass.", "Values are capped at 50 mₑ. A heavier mass is only rough, and the interpolation's noise can make it far too light.", "In reality an actinide's 5f bands are much changed by spin–orbit coupling and by correlation, which are left out, so the figures for any edge that is made of them are only a rough guide.", "Coordinates of k are in the reciprocal axes of the conventional cell.", "The remaining notes are on the crystal's structure and ground state.", "Few compounds of Pa have been made, so a missing competing phase is likelier than usual.", "A partly filled 5f shell has several states in r²SCAN, and a calculation can end in one that is up to 0.1 eV per atom above the lowest, with another gap and another ranking of the magnetic orders.", "r²SCAN puts the filled 5f levels of protactinium too high and the empty ones too low, so the real gap may be much wider than r²SCAN's.", "With spin–orbit coupling a gap in r²SCAN+rVV10 is usually too narrow, so it needn't be nearer the real one than the gap without.", "r²SCAN+rVV10 can choose the wrong magnetic order, or give one to a crystal that really has none."], "caution": "Some of these results are doubtful; see the notes after them.", "structure": {"cell": {"a": 7.568, "b": 13.003, "c": 8.374, "beta": 107.76}, "sites": [["Rb", "4g", 0, 0.1703, 0], ["La", "4h", 0, 0.3342, 0.5], ["Pa", "2c", 0, 0, 0.5], ["Se", "4i", 0.2496, 0, 0.3016], ["Se", "8j", 0.2265, 0.1604, 0.6982]], "relaxed_in": "r²SCAN+rVV10", "starting_structure": "a calculated one from the Alexandria database"}, "values": {"electron_mass_mₑ": 3.9, "electron_masses_by_direction_mₑ": {"along b": 2.7, "at 3° from a": 3.0, "at 3° from the normal to the ab plane": 15}, "electron_density_of_states_mass_mₑ": 4.9, "effective_density_of_conduction_states_at_300_K_per_cm3": 2.7e+20, "conduction_bottom_at": "zone-boundary point k = (0.5, 0.5, −0.5)", "distance_to_the_next_conduction_band_of_its_spin_eV": 0.0, "distance_to_the_conduction_bottom_of_the_other_spin_eV": 0.12, "hole_mass_mₑ": "over 50", "hole_masses_by_direction_mₑ": {"at 3° from a": "over 50", "along b": "over 50", "at 3° from the normal to the ab plane": "over 50"}, "hole_density_of_states_mass_mₑ": 13, "effective_density_of_valence_states_at_300_K_per_cm3": 1.2e+21, "valence_top_at": "Γ", "distance_to_the_next_valence_band_of_its_spin_eV": 1.78, "distance_to_the_valence_top_of_the_other_spin_eV": 1.81}, "ground_state": {"method": "r²SCAN+rVV10", "program": "dft", "energy_above_hull_meV_per_atom": 33, "magnetic_order": "ferromagnetic", "kind_of_order_is_decided_in_this_method": false}, "notes_on_the_results": {"notes": ["Holes, whose edge lies at Γ: 77 mₑ at 3° from a, 130 along b and 540 at 3° from the normal to the ab plane, with a harmonic mean of 130. Their density-of-states mass, that of one band with both spins which would hold as many carriers as all their valleys do, is 13.1 mₑ. At the edge's own wavevector, the next band of its spin lies 1.96 eV lower. Among the states within 0.1 eV of the edge, that vertical distance falls to about 1.78 eV. The other spin's edge lies about 1.81 eV lower.", "HSE06 puts the conduction bottom at zone-boundary point k = (0, 1, 0), so the electrons' masses may differ from these.", "HSE06 puts the valence top at zone-boundary point k = (0, 1, 0), so the holes' masses may differ from these.", "The gap of these bands, 0.85 eV, is well under HSE06's, 2.20, so their edges may be other states than the real ones, or have other shapes.", "The remaining notes are on the crystal's structure and ground state.", "The ground state's moments on protactinium are the spins alone, without the orbital moments that spin–orbit coupling brings. The real moments on protactinium, and their order, may be quite different, or they may vanish.", "The magnetic order is undecided, since the lowest states are too close to rank with confidence. The spins lie 7.5 Å or more apart and hardly couple, so they would be paramagnetic at all but the lowest temperatures."], "on_the_method": {"known_error": "We have no test on magnets or on bands as narrow as its electrons' and holes', whose masses depend strongly on the functional, and whose real carriers often hop as small polarons."}}, "run_times": {"this_property": ["r²SCAN+rVV10 single point with band energies, 5 runs (11 atoms, 100 k-points, spin-polarised): from 13 s (bands at 55 k-points) to 2.4 min (bands at 293 k-points) on 16 vCPUs, summing to 6.3 min.", "BoltzTraP2, band interpolation and Boltzmann transport (11 atoms, 10 bands, 570 irreducible k-points): 6 s on 4 vCPUs (AMD EPYC).", "Together these used 1.7 vCPU-hours."]}}